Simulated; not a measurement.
{"formula": "La4Rh3", "space_group": "R-3m", "property": "orbital make-up of the electronic states", "method": {"name": "r²SCAN, with Löwdin's projections of the states", "program": "our DFT code", "known_error": "In our tests on 61 crystals, our DFT code and VASP agreed within 0.05 eV on a centre and 1 point on a share nine times in ten, but another choice of orbitals often changes a share by 10 to 60% of itself, and typically moves a centre by 0.1 eV, or by 0.3 for an early metal's d and 0.7 for a metal's p."}, "notes": ["Our DFT code projects the states on free atoms' orbitals, made orthogonal by Löwdin's method, and our own script averages over energy, so counts and shares are approximate.", "A shell's centre is the mean energy of the middle 80% of its filled states, over all its element's atoms, and its marks are the means around their 10% and 90% points. Its count includes its share of the bonds, so a formally empty shell has one too.", "Energies are from the Fermi level, and states are counted down to −12 eV, or −17 for La 5d. A shell may have gaps between its marks, so its centre is a mean and needn't be a level. Weight in a distant band can pull a mark far out, and the centre too.", "Densities of states are of both spins, and are converged to about 5%, except beside narrow peaks and in dips. Those at the Fermi level are averaged over about 0.1 eV, so beside a steep edge they take in its tail.", "The rest of the states lies in shells that aren't named, such as most elements' outer s, or in no orbital, as between the atoms. Most metals' empty p shells aren't projected on, so their neighbours' counts and shares take in part of that weight.", "The d shell of La is wide enough to take in part of the neighbours' states, so its weight in the filled states and at the Fermi level can be too high.", "The f shell of La is empty in the free atom, so its count is mixed in from other states, and its weight in the filled states and at the Fermi level depends much on the projection."], "values": {"filled_shells": {"La 5d": {"electrons_per_atom": 2.1, "centre_eV": -2.24, "lower_mark_eV": -3.5, "upper_mark_eV": -0.5}, "La 4f": {"electrons_per_atom": 0.2, "centre_eV": -1.97, "lower_mark_eV": -3.1, "upper_mark_eV": -0.5}, "Rh 4d": {"electrons_per_atom": 8.3, "centre_eV": -2.41, "lower_mark_eV": -3.2, "upper_mark_eV": -1.5}}, "states_at_the_fermi_level_per_eV_per_atom": 0.36, "mean_states_per_eV_per_atom_in_ranges_from_the_fermi_level": {"−1.5 to 0 eV": 0.63, "−0.3 to 0 eV": 0.42, "0 to 0.3 eV": 0.66, "0 to 1.5 eV": 1.11}, "shares_at_the_fermi_level_percent": {"La 5d": 58, "Rh 4d": 19, "La 4f": 6, "the rest": 16}, "states_at_the_fermi_level_per_eV_per_atom_of_its_element": {"La 5d": 0.37, "La 4f": 0.041, "Rh 4d": 0.16}}, "structure": {"cell": {"a": 4.997, "c": 25.071}, "sites": [["La", "6c", 0, 0, 0.1249], ["La", "6c", 0, 0, 0.3751], ["Rh", "3a", 0, 0, 0], ["Rh", "6c", 0, 0, 0.2477]], "relaxed_in": "r²SCAN", "starting_structure": "a calculated one from the Alexandria database"}, "ground_state": {"method": "r²SCAN", "program": "our DFT code", "energy_above_hull_meV_per_atom": 82, "magnetic_order": "none"}, "notes_on_the_results": {"notes": ["Within 1.5 eV of the Fermi level the density of states, per eV and atom and averaged over about 0.1 eV, is highest (1.52) at +1.15 eV. Within 1.5 eV of the Fermi level it is lowest (0.34) at −0.05 eV.", "The remaining notes are on the crystal's structure and ground state.", "The crystal lies 82 meV per atom above another structure of this formula, a measured one (COD 1541074) in space group I-43d."]}, "run_times": {"this_property": ["Our DFT code, r²SCAN single point with density of states (7 atoms, 8×8×8 k-mesh, 16×16×16 k-mesh for the density of states): 1.7 min on 16 vCPUs (Intel Xeon)."]}}